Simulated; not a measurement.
{"formula": "AgAu2Sn2", "space_group": "Immm", "property": "Mössbauer parameters", "of": {"nucleus": "197Au"}, "method": {"name": "r²SCAN", "program": "dft", "known_error": "Those of linear gold(I) were 11 to 38% too small, and those of square-planar gold(III) up to 1.9 mm/s off, most of all where the measured one is near zero."}, "notes": ["Spin–orbit coupling is left out, which can move the gradients at and beside Au and Sn. In our tests it moved some heavy elements' by next to nothing, and Bi's in Bi₂Se₃ by over half.", "The line was fitted to shifts from −1.47 to +2.45 mm/s, so one outside that range may be further off."], "values": {"sites": {"Au": {"isomer_shift_mm_per_s": null, "quadrupole_splitting_mm_per_s": 0.63, "Vzz_1e21_V_per_m2": 5.83, "asymmetry": 0.25, "Vzz_axis": "along a"}}}, "structure": {"cell": {"a": 4.097, "b": 3.989, "c": 13.811}, "sites": [["Ag", "2a", 0, 0, 0], ["Au", "4j", 0.5, 0, 0.3574], ["Sn", "4j", 0.5, 0, 0.1568]], "relaxed_in": "r²SCAN", "starting_structure": "a calculated one from the Alexandria database"}, "ground_state": {"method": "r²SCAN", "program": "dft", "energy_above_hull_meV_per_atom": 78, "magnetic_order": "none"}, "notes_on_the_results": {"notes": ["The parameters are for atoms at rest. Velocities are for the γ ray of 77.3 keV. The splitting has the sign of eQVzz, for the ground level's tabulated quadrupole moment Q of +547 mb (Stone, IAEA, INDC(NDS)-0833, 2021).", "At Au the isomer shift comes out as +4.07 mm/s.", "At Au, a coarser mesh of k-points changes the quadrupole splitting by 0.03 mm/s.", "By Löwdin's projections in the DFT code, Au's d orbitals hold 9.65 electrons, and dxy + dx²−y² − (dxz + dyz)/2 − dz² is +0.02, with z along the axis of Vzz. These counts move charge from anions to cations, so they compare only between sites with like neighbours, and to about 0.03 electron. A positive imbalance makes Vzz more positive, but uneven p orbitals, which aren't counted, often outweigh it.", "The isomer shift is against a source in Pt, from the density at the nucleus by a straight line that is fitted to the measured shifts of 12 sites. It misses those by nearly a fifth of their range, so the shift isn't given as a value."]}, "run_times": {"this_property": ["r²SCAN single point with electric field gradients (5 atoms, 3,456 k-points): 90 s on 4 vCPUs (Intel Xeon).", "r²SCAN single point with electric field gradients on a coarser k-mesh as a check (5 atoms, 1,728 k-points): 49 s on 4 vCPUs (Intel Xeon).", "r²SCAN single point (5 atoms, 768 k-points): 17 s on 4 vCPUs (AMD EPYC).", "Together these used 10 vCPU-minutes."]}}